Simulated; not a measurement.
{"formula": "HfZrSnN", "space_group": "P-6m2", "property": "plasma frequency and Fermi velocity", "method": {"name": "r²SCAN", "program": "The DFT code and BoltzTraP2 26.3.1", "known_error": "In our tests on 28 metals, its plasma frequencies missed the measured ones by 13% in the median and were mostly too high, most of all in the magnets Fe and FeSn, at 1.7 and 2.6 times the measured."}, "notes": ["BoltzTraP2 interpolated the bands from 770 irreducible k-points. The sums over the Fermi surface are at 300 K, without spin–orbit coupling. The plasma frequency is Drude's, unscreened. All electrons are taken to have one mean free path λ, which isn't calculated. Correlations that make electrons heavier are left out."], "values": {"plasma_frequency_eV": 5.44, "rms_fermi_velocity_1e5_m_per_s": 6.75, "resistivity_times_mean_free_path_1e-16_ohm_m2": 12.2, "lowest_plasma_frequency_eV": 3.12, "highest_plasma_frequency_eV": 6.28, "resistivity_times_mean_free_path_along_best_axis_1e-16_ohm_m2": 9.34, "resistivity_times_mean_free_path_along_worst_axis_1e-16_ohm_m2": 32.4}, "structure": {"cell": {"a": 3.281, "c": 14.555}, "sites": [["Hf", "2g", 0, 0, 0.3374], ["Zr", "2h", "1/3", "2/3", 0.1657], ["Sn", "1a", 0, 0, 0], ["Sn", "1d", "1/3", "2/3", 0.5], ["N", "2i", "2/3", "1/3", 0.2562]], "relaxed_in": "r²SCAN", "starting_structure": "a calculated one from the Open Quantum Materials Database"}, "ground_state": {"method": "r²SCAN", "program": "dft", "energy_above_hull_meV_per_atom": 97, "magnetic_order": "none"}, "notes_on_the_results": {"notes": ["The plasma frequency is 6.28 eV in the ab plane and 3.12 along c, with a root mean square of 5.44. On their own k-mesh, these sums have 0.42 states per eV and atom at the Fermi level.", "The resistivity times λ is 9.34 × 10⁻¹⁶ Ω m² in the ab plane and 32.4 along c, with a harmonic mean of 12.2."]}, "run_times": {"this_property": ["r²SCAN single point with band energies, 2 runs (8 atoms, 432 k-points): 20 s (bands at 72 k-points) and 26 s (bands at 132 k-points) on 4 vCPUs (AMD EPYC).", "r²SCAN single point with band energies, 5 runs (8 atoms, 432 k-points): from 11 s to 37 s (both of those: bands at 320 k-points) on 16 vCPUs, summing to 1.8 min.", "BoltzTraP2, band interpolation and Boltzmann transport, 4 runs (8 atoms, 7 bands): from 14 s (72 irreducible k-points) to 17 s (770 irreducible k-points) on 4 vCPUs (AMD EPYC), summing to 59 s.", "Together these used 36 vCPU-minutes."]}}